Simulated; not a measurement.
{"material": "amorphous Zr₆₁Al₂₃Hf₁₆ oxide", "family": "amorphous high-κ oxides", "design": {"base": "Zr", "second": "Hf", "second_percent": 16, "third": "Al", "third_percent": 23, "fourth": null, "fourth_percent": 0, "nitrogen": 0}, "nominal_atomic_percent": {"Al": 7.97, "Hf": 5.55, "O": 65.34, "Zr": 21.14}, "method": "The learned potential PET-MAD-S 1.6 cooled 6 melts of about 100 atoms (starting temperature 3300 to 4100 K) at 73 to 90 K/ps, with its pressure corrected to DFT's, to 45% of their starting temperature, and then to 300 K in a few ps. r²SCAN+rVV10 then relaxed each glass's atoms and volume at 0 K. Springs kept the hot anions from pairing. So fast a quench leaves more disorder than a real glass has, and the composition may really crystallise or unmix. VASP then calculated the cells in r²SCAN+rVV10 at one k-point, without spin. A cell counts as relaxed if no force is over 0.15 eV/Å. A learned potential proposes how the ions follow a strain or a field, and directions in which it slides are pinned. That can leave one cell's modulus a fifth too high. The moduli are Voigt's averages, an upper bound. Neighbours are counted within 1.32 times the cation's usual distance to its three nearest anions, and their means are over the cations. The mean bond length averages each kind of bond's median. The formation energy is from the elements' crystals and molecules, whose runs had their own cutoff and k-meshes, with no correction. The electrons' responses are plain r²SCAN's. The spectrum is of independent electrons on a finer mesh, with the empty bands raised by HSE06's shift. Tauc's line is fitted where α is 30,000 to 200,000 per cm, and no gap is given where it ends well below the cells' lowest transitions. The index is at 633 nm, from ε∞ in a finite field, with that spectrum's dispersion.", "check_against_measurements": {"summary": "Against measurements on dense films and bulk glasses of oxides and oxynitrides, this method's mean error, and its root-mean-square error in a change, were: density 1% low and 5% (45 cases); Young's modulus 18% low and 21% (29 cases); index 1% high and 3% (34 cases); dielectric constant κ 3% low and 37% (76 cases); Tauc gap 13% low and 23% (31 cases, and 1 with no value). Over amorphous materials of all sorts, they were 1% high and 2% for 50 bond lengths, and 1% high and 13% for 53 coordination numbers. No formation energy or thermal conductivity was compared.", "properties": {"density": {"bar": "met", "least_change_taken_as_resolved": "12%"}, "Young's modulus": {"bar": "missed, with an error in a change of 21% (23% among films), against a bar of 11% and 64% for predicting no change", "least_change_taken_as_resolved": "26%"}, "refractive index": {"bar": "missed, with an error in a change of 4.1% among films, against a bar of 3.5% and 19% for predicting no change", "least_change_taken_as_resolved": "7%"}, "dielectric constant κ": {"bar": "missed, with an error in a change of 37% (45% among films), against a bar of 15% and 90% for predicting no change", "least_change_taken_as_resolved": "57%"}, "Tauc gap": {"bar": "missed, with an error in a change of 23%, against a bar of 9% and 39% for predicting no change", "least_change_taken_as_resolved": "26%"}, "mean bond length": {"bar": "missed, with an error in a change of 2.7% among films, against a bar of 2% and 22% for predicting no change", "least_change_taken_as_resolved": "4%"}, "mean coordination number": {"bar": "missed, with an error in a change of 13% (15% among films), against a bar of 10% and 69% for predicting no change", "least_change_taken_as_resolved": "17%"}}}, "known_limit": "In the comparison with measurements, five of nine films with much La or Zr had a calculated κ of 1.6 to 1.8 times the measured one, though two of LaLuO₃ had a third too little. So a rise in κ that comes from adding either may not be real.", "density_g_per_cm3": {"mean": 5.748, "standard_error": 0.048, "cells": 6}, "youngs_modulus_gpa": {"mean": 134.422, "standard_error": 7.144, "cells": 6}, "refractive_index": {"mean": 2.086, "standard_error": 0.006, "cells": 4}, "static_dielectric_constant": {"mean": 19.104, "standard_error": 0.722, "cells": 4}, "tauc_gap_ev": {"mean": 5.208, "standard_error": 0.036, "cells": 4}, "mean_coordination": {"mean": 6.082, "standard_error": 0.065, "cells": 6}, "mean_bond_length_angstrom": {"mean": 2.075, "standard_error": 0.004, "cells": 6}, "formation_energy_ev_per_atom": {"mean": -3.574, "standard_error": 0.004, "cells": 6}, "reuss_lower_bound_on_youngs_modulus_gpa": 114.747, "neighbours": {"Al": {"O": {"number": 4.708, "median_distance_angstrom": 1.821}}, "Hf": {"O": {"number": 6.364, "median_distance_angstrom": 2.108}}, "O": {"Al": {"number": 0.577, "median_distance_angstrom": 1.821}, "Hf": {"number": 0.536, "median_distance_angstrom": 2.108}, "Zr": {"number": 2.115, "median_distance_angstrom": 2.136}}, "Zr": {"O": {"number": 6.528, "median_distance_angstrom": 2.136}}}, "spectrum": {"note": "Near and below the gap it includes the defect states that so fast a quench leaves.", "photon_energy_ev": [4.2, 4.7, 5.2, 5.7, 6.2, 6.7, 7.2, 7.7, 8.2], "epsilon_2": [0.0, 0.004, 0.041, 0.366, 1.304, 2.732, 4.041, 4.789, 5.162]}, "notes_on_the_results": {"remarks": ["HSE06's highest filled and lowest empty levels at Γ, which may be a defect's, lie 5.08, 5.09, 4.64, 5.17 eV apart in the cells. It puts the six levels on each side of the gap 1.15 eV further apart, on average, than r²SCAN does.", "Tauc's line is fitted to the cells' mean r²SCAN spectrum of independent electrons, raised by that much, where α is 30,000 to 200,000 cm⁻¹. α first reaches 10,000 cm⁻¹ at 5.35 eV and 100,000 cm⁻¹ at 6.05 eV.", "The cells' own indices are 2.085, 2.086, 2.073, 2.100, and those cells' mean density is 5.780 g/cm³."]}, "run_times": ["melt and quench on the learned potential PET-MAD-S 1.6 (with VASP's single points, to correct its pressure), 6 runs (98 to 101 atoms): 4,146 to 7,650 s each on 4 vCPUs (AMD EPYC, Intel Xeon).", "r²SCAN+rVV10 relaxation in VASP, 6 runs (98 to 101 atoms): 244 to 600 s each on 16 vCPUs (AMD EPYC, Intel Xeon).", "r²SCAN response to a field in VASP, 4 runs (98 to 101 atoms): 960 to 2,057 s each on 16 vCPUs (AMD EPYC, Intel Xeon).", "r²SCAN+rVV10 force constants in VASP, 4 runs (98 to 101 atoms): 568 to 1,031 s each on 16 vCPUs (AMD EPYC, Intel Xeon).", "r²SCAN+rVV10 elastic constants in VASP, 6 runs (98 to 101 atoms): 828 to 1,338 s each on 16 vCPUs (AMD EPYC, Intel Xeon).", "HSE06 levels in VASP, 4 runs (98 to 101 atoms): 306 to 355 s each on 16 vCPUs (AMD EPYC).", "r²SCAN optical spectrum in VASP, 4 runs (98 to 101 atoms): 718 to 1,359 s each on 16 vCPUs (AMD EPYC)."]}